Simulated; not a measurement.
{"formula": "Nb6MnRh", "space_group": "Pm-3", "property": "relaxed structure and formation energy", "method": {"name": "r²SCAN", "program": "dft", "known_error": "On magnetic metals in our tests, it missed measured formation enthalpies by 0.08 eV per atom and volumes by 2% on average. Its competing phases and elements may have used any of our builds. Put on one zero, their energies agreed within 0.13 meV per atom in nine of ten, but about one magnetic run in fifty ended in another state."}, "notes": ["A learned potential took the relaxation's first steps, and DFT finished it. No distortion of lower symmetry was looked for, except any that an order of spins or orbitals brings, so the crystal may be unstable against one.", "The hull is built from a list of measured and predicted phases of these elements, in the same method. Most of those were relaxed by a learned potential and then loosely by DFT, which in a few left the potential's cell as it was.", "In our tests the cohesive energies of 22 transition metals missed by 0.4 eV per atom on average, and a compound carries its elements' errors in proportion.", "The states at the Fermi level are averaged over about 0.1 eV.", "The formation energy is relative to bcc Nb, antiferromagnetic δ-Mn (lower in r²SCAN than its usual form) and fcc Rh.", "Our list of phases has no other structure of this formula, so none was compared.", "r²SCAN can give a metal moments that are too large, or that the real one lacks, and can choose the wrong order."], "structure": {"cell": {"a": 5.153}, "sites": [["Nb", "6f", 0.2506, 0, 0.5], ["Mn", "1a", 0, 0, 0], ["Rh", "1b", 0.5, 0.5, 0.5]], "relaxed_in": "r²SCAN", "before_relaxation": {"source": "a calculated one, made by putting other elements into a structure from the Materials Project or the Crystallography Open Database and relaxing it with the learned potential PET-OMat", "space_group": "Pm-3", "cell": {"a": 5.144}, "sites": [["Nb", "6f", 0.2477, 0, 0.5], ["Mn", "1a", 0, 0, 0], ["Rh", "1b", 0.5, 0.5, 0.5]]}}, "values": {"formation_energy_eV_per_atom": -0.171, "energy_above_hull_meV_per_atom": 4, "cohesive_energy_eV_per_atom": 6.08, "band_gap_eV": 0.0, "states_at_fermi_level_per_eV_per_atom": 0.81, "unenhanced_sommerfeld_coefficient_mJ_per_K2_per_mol_of_atoms": 1.91, "density_g_per_cm3": 8.68, "volume_Å3_per_atom": 17.1, "magnetic_order": "antiferromagnetic", "kind_of_order_is_decided_in_this_method": true, "net_moment_μB_per_formula_unit": 0.0, "dimensions_of_bonding": 3, "is_polar": false, "nearest_neighbours_Å": {"Nb–Nb": 2.57, "Nb–Mn": 2.88, "Nb–Rh": 2.88}, "neighbours": {"Nb": "10 Nb (1 at 2.57, 1 at 2.58 and 8 at 3.16 Å), 2 Rh at 2.88 Å and 2 Mn at 2.88 Å", "Mn": "12 Nb at 2.88 Å [icosahedron]", "Rh": "12 Nb at 2.88 Å [icosahedron]"}, "lowest_mixture_of_other_formulas": [{"formula": "Nb8Rh", "space_group": "I4/mmm", "share_of_atoms": 0.829, "formation_energy_eV_per_atom": -0.157, "structure_is_from": "OQMD"}, {"formula": "Mn3Rh", "space_group": "Pm-3m", "share_of_atoms": 0.132, "formation_energy_eV_per_atom": -0.331, "structure_is_from": "the Materials Project"}, {"formula": "NbMn2", "space_group": "Ama2", "share_of_atoms": 0.04, "formation_energy_eV_per_atom": -0.037}], "energy_above_that_mixture_meV_per_atom": 4}, "run_times": {"relaxation_and_ground_state": ["The learned potential PET-OMat, first guess at the structure, which DFT may not use (8 atoms): 9 s on 4 vCPUs (AMD EPYC).", "r²SCAN single point, 4 runs (spin-polarised): from 8 s (8 atoms, 5×5×5 k-mesh) to 18 s (8 atoms, 686 k-points) on 4 vCPUs (AMD EPYC), summing to 55 s.", "r²SCAN single point, 3 runs (16 atoms, spin-polarised): from 11 s (7×7×7 k-mesh) to 18 s (216 k-points, light settings) on 16 vCPUs (AMD EPYC), summing to 43 s.", "r²SCAN relaxation (8 atoms, 250 k-points, spin-polarised, 5 steps): 11 s on 16 vCPUs (AMD EPYC).", "r²SCAN single point with band energies (16 atoms, 7×7×7 k-mesh, bands at 54 k-points, spin-polarised): 21 s on 16 vCPUs (AMD EPYC).", "Together these used 24 vCPU-minutes."]}}